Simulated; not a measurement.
{"formula": "CaNiSb", "space_group": "Pnma", "property": "Bader charges", "method": {"name": "r²SCAN, with Bader's analysis of the density", "program": "our DFT code", "known_error": "In our tests on over 100 crystals, our DFT code's and VASP's mean charges of an element differed by 0.01 e in the median, and by about 0.3 e at most, in perchlorates, where our DFT code's match a calculation with all the electrons."}, "notes": ["A Bader charge is not an oxidation state: in a salt it's usually smaller, and in an alloy it also counts how the atoms share the space.", "Our own script averages the atoms' charges, and gives any maximum of the density on a bond between two like atoms of a non-metal or metalloid to those atoms.", "Electrons between the atoms, as in an electride, count as an atom's unless the density has a maximum there.", "The values leave out spin–orbit coupling."], "structure": {"cell": {"a": 7.335, "b": 4.458, "c": 7.558}, "sites": [["Ca", "4c", 0.0112, 0.25, 0.1987], ["Ni", "4c", 0.3247, 0.25, 0.9195], ["Sb", "4c", 0.1942, 0.25, 0.5936]], "relaxed_in": "r²SCAN", "starting_structure": "a calculated one from the Open Quantum Materials Database"}, "values": {"mean_charges_e": {"Ca": 1.35, "Ni": -0.48, "Sb": -0.88}, "mean_basin_volumes_Å3": {"Ca": 13.6, "Ni": 17.9, "Sb": 30.2}}, "ground_state": {"method": "r²SCAN", "program": "our DFT code", "energy_above_hull_meV_per_atom": 15, "magnetic_order": "none"}, "run_times": {"this_property": ["Our DFT code, r²SCAN single point with Bader charges (12 atoms, 350 k-points): 50 s on 4 vCPUs (AMD EPYC)."]}}